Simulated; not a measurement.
{"formula": "LaPt4Bi12", "space_group": "Im-3", "property": "optical response and colour of a metal", "method": {"name": "r²SCAN+rVV10", "program": "dft", "known_error": "In our tests on 21 metals, its reflectance near 633 nm missed the measured one by 4 percentage points in the median, but by 19 to 28 in copper, TiN and AuAl₂, and in an earlier test by 38 in VN."}, "notes": ["The spectrum is that of independent particles, without local fields or spin–orbit coupling. The free electrons' damping isn't calculated, but taken as 0.1 eV. The transitions between bands are smeared by 0.1 eV, and their lifetimes, which would smooth peaks and dips, are left out.", "A reflectance is a flat surface's at normal incidence, and the colour is that of its mirror reflection in daylight. They and ε are means over polarisations. The film is free-standing and has that mean ε, and the sunlight is AM1.5G. The sphere is far smaller than the wavelength, and a value for a range is a mean over photon energy.", "r²SCAN+rVV10 misplaces the f levels of La, so the transitions from or to them are unreliable.", "The lowest plasmon is taken as the first energy at which ε₁ rises through zero with an ε₂ under 2, or under 5 if that zero is sharp. The strongest peak of energy loss can lie far higher. Over 8 eV ε₁ often grazes zero, so the plasmon can be many eV wide, and another zero could have counted. Its energy hasn't been tested against measurement."], "values": {"unscreened_plasma_energy_of_free_electrons_eV": 3.3, "lowest_plasmon_eV": 13.45, "interband_onset_eV": null, "reflectance_percent": {"450 nm": 60, "550 nm": 62, "633 nm": 62, "650 nm": 62}, "permittivity_at_633_nm": {"ε1": -6.4, "ε2": 24}, "interband_ε2": {"0.5 eV": 124, "0.75 eV": 54, "1 eV": 41, "1.25 eV": 37, "1.5 eV": 34, "2 eV": 24, "3 eV": 13, "5 eV": 6.1}, "plasmonic_quality_−ε1/ε2_at_633_nm": 0.26, "colour_CIELAB": {"L*": 83, "a*": 0, "b*": 1, "C*": 1}, "sunlight_absorbed_by_an_opaque_piece_percent": 35, "daylight_through_a_10_nm_film_percent": 20, "absorption_of_a_small_sphere_in_water_um2_per_um3": {"400 to 700 nm": 14, "700 to 1350 nm": 4.1}, "mean_interband_ε2_from_800_to_2500_nm": 50}, "structure": {"cell": {"a": 9.92}, "sites": [["La", "2a", 0, 0, 0], ["Pt", "8c", 0.25, 0.25, 0.25], ["Bi", "24g", 0, 0.1574, 0.3354]], "relaxed_in": "r²SCAN+rVV10", "starting_structure": "a calculated one from the Alexandria database"}, "ground_state": {"method": "r²SCAN+rVV10", "program": "dft", "energy_above_hull_meV_per_atom": 81, "magnetic_order": "none"}, "notes_on_the_results": {"notes": ["With the transitions between bands, the lowest plasmon lies at 13.45 eV, where the mean ε₁ rises through zero and ε₂, with the free electrons' part, is 0.95.", "The mean ε₂ of the transitions between bands is already over 1 at 0.3 eV, the lowest energy that is looked at, so no onset is given. A clear window, in which it stays under 1 just above the plasmon, is looked for only where the plasmon lies under 5 eV.", "The absorption of a small sphere of it in water has no strong, clear peak between 0.5 and 5 eV, but rises to 86 μm² per μm³ by 5 eV. The sphere's plasmon needs ε₁ near −3.5 and a small ε₂."]}, "run_times": {"this_property": ["r²SCAN+rVV10 single point with independent-particle optics (17 atoms, 5×5×5 k-mesh, 297 bands, k·p interpolation between the k-points): 3.8 min on 4 vCPUs (Intel Xeon)."]}}